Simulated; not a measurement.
{"formula": "AlPO4", "space_group": "R-3", "property": "surface energy and band edges", "of": {"face": "(1 1 -2 0)", "termination": "O, with AlPO at 0.23 Å beneath it as cut"}, "method": {"name": "r²SCAN on a slab, with HSE06 for the band edges that are marked so", "program": "dft", "known_error": "In our tests on ten faces, ionisation energies were on average 0.4 eV off in HSE06 and 0.8 in r²SCAN, and up to 1.1 and 1.7 too low (MgO), and seven faces' affinities 0.3 and 0.4 eV off on average, and up to 0.9 and 1.2; the surface energy is untested."}, "notes": ["The band edges are the crystal's own, and leave out the face's states in the gap.", "The cut breaks 3.3 Al–O (1.73 Å) and 3.3 P–O (1.53 Å) bonds per nm², for the two new faces together.", "The slab is bare and stoichiometric. A learned potential (PET-OMat) chose its cut and starting positions, from which r²SCAN relaxed it, with its middle held. A reconstruction may have been missed.", "The remaining notes are on the crystal's structure and ground state.", "The gap in r²SCAN is typically 20 to 30% too narrow, by our tests."], "caution": "Some of these results are doubtful; see the notes after them.", "values": {"surface_energy_J_per_m2": 0.72, "ionisation_energy_eV": 8.67, "electron_affinity_eV": 2.2, "ionisation_energy_hse06_eV": 9.56, "electron_affinity_hse06_eV": 1.99, "gap_at_face_eV": 6.3, "filled_surface_states_above_valence_top_eV": 0.18, "tensile_surface_stress_averaged_over_directions_N_per_m": -0.1, "outer_atoms_move_out_from_slab_middle_A": {"O": -0.83}}, "structure": {"cell": {"a": 20.885, "c": 5.011}, "sites": [["Al", "18f", 0.0493, 0.2479, 0.3056], ["P", "18f", 0.0505, 0.8049, 0.2091], ["O", "18f", 0.0095, 0.5847, 0.9859], ["O", "18f", 0.0119, 0.2037, 0.608], ["O", "18f", 0.0209, 0.7791, 0.9282], ["O", "18f", 0.1086, 0.5559, 0.8633]], "relaxed_in": "r²SCAN", "starting_structure": "a calculated one from the Materials Project", "slab": {"atoms": 72, "thickness_A": 20.9, "surface_cell": {"a": 5.01, "b": 12.17, "gamma": 82.1}}}, "ground_state": {"method": "r²SCAN", "program": "dft", "energy_above_hull_meV_per_atom": 15, "magnetic_order": "none"}, "notes_on_the_results": {"notes": ["Relaxing forms new P–O bonds of 1.55 Å in place of severed ones.", "It moves O atoms by up to 2.6 Å, so the values are of a face that has rearranged, and may no longer end as it was cut.", "The gap is wider than any in our tests, so the band edges may be off by more than in those.", "The remaining notes are on the crystal's structure and ground state.", "The crystal lies 15 meV per atom above another structure of this formula, a measured one (COD 9010367) in space group P3_121."]}, "run_times": {"this_property": ["The learned potential PET-OMat, first guess at the structure, which DFT may not use (36 atoms): 13 s on 4 vCPUs (AMD EPYC).", "The learned potential PET-OMat, screening and relaxations of candidate slabs, 4 runs: from 4.8 min (at most 128 atoms, 1 face) to 23 min (at most 128 atoms, 10 faces) on 16 vCPUs, summing to 54 min.", "r²SCAN relaxation in a fixed cell, 6 runs (cell with vacuum): from 30 s (36 atoms, 8 k-points, 5 steps) to 4.9 min (180 atoms, 4 k-points, 7 steps) on 16 vCPUs, summing to 9.8 min.", "r²SCAN single point, 8 runs (cell with vacuum): from 6 s (36 atoms, 8 k-points) to 53 s (180 atoms, 4 k-points) on 16 vCPUs, summing to 3.9 min.", "r²SCAN single point, 4 runs (36 atoms): from 16 s (3 k-points, cell with vacuum) to 42 s (24 k-points) on 4 vCPUs (Intel Xeon), summing to 1.9 min.", "r²SCAN single point with band energies, 3 runs (cell with vacuum): from 50 s (108 atoms, 4 k-points, bands at 14 k-points) to 5.2 min (180 atoms, 4 k-points, bands at 14 k-points) on 16 vCPUs, summing to 6.9 min.", "r²SCAN single point with band energies (36 atoms, 16 k-points, bands at 1 k-point): 18 s on 4 vCPUs (Intel Xeon).", "HSE06 single point with band energies (36 atoms, 16 k-points, bands at 1 k-point): 25 s on 16 vCPUs (AMD EPYC).", "HSE06 single point, 3 runs (cell with vacuum): from 17 s (36 atoms, 3 k-points) to 85 s (72 atoms, 3 k-points) on 16 vCPUs, summing to 2.3 min.", "Together these used 21 vCPU-hours.", "These runs were for 3 cuts of its faces together."]}}